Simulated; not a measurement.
{"formula": "Cs2NaMnF6", "space_group": "I4/mmm", "property": "effective masses", "method": {"name": "r²SCAN+U without spin–orbit coupling or phonons, as the bare bands' conductivity masses, averaged over each edge's carriers at 300 K", "program": "The DFT code and BoltzTraP2 26.3.1"}, "notes": ["A carrier's mass is the harmonic mean over directions.", "The distance to the next band is the least at one k-point, among the states within 0.1 eV of the edge.", "A density-of-states mass is that of one band with both spins which would hold as many carriers.", "The moments are held in their order, which a real crystal may have lost at 300 K. Another order, even of nearly the same energy, can halve or double a heavy mass.", "Values are capped at 50 mₑ. A heavier mass is only rough, and the interpolation's noise can make it far too light.", "These masses can depend strongly on the U, and with the same U two codes differed by a quarter in one of our tests. Real carriers in such a crystal may hop as small polarons, which are left out.", "Coordinates of k are in the reciprocal axes of the conventional cell.", "The remaining notes are on the crystal's structure and ground state.", "In our tests on five chlorides and bromides, the gap in r²SCAN with a U was up to 1.5 eV too narrow. We have tested no fluoride, whose gap may be several eV too narrow.", "r²SCAN+U can choose the wrong magnetic order, or give one to a crystal that really has none.", "With a U, an order of the d orbitals can distort a crystal far more than it really does."], "caution": "Some of these results are doubtful; see the notes after them.", "values": {"electron_mass_mₑ": 6.4, "electron_masses_by_direction_mₑ": {"in the ab plane": 4.2, "along c": "over 50"}, "electron_density_of_states_mass_mₑ": 6.2, "effective_density_of_conduction_states_at_300_K_per_cm3": 3.9e+20, "conduction_bottom_at": "zone-boundary point k = (0.5, 0.5, 0.5)", "distance_to_the_next_conduction_band_of_its_spin_eV": "over 5", "distance_to_the_conduction_bottom_of_the_other_spin_eV": 2.15, "hole_mass_mₑ": 12, "hole_masses_by_direction_mₑ": {"in the ab plane": 17, "along c": 7.2}, "hole_density_of_states_mass_mₑ": 7.0, "effective_density_of_valence_states_at_300_K_per_cm3": 4.7e+20, "valence_top_at": "Γ", "distance_to_the_next_valence_band_of_its_spin_eV": 1.42, "distance_to_the_valence_top_of_the_other_spin_eV": 1.74}, "structure": {"cell": {"a": 6.114, "c": 8.894}, "sites": [["Cs", "4d", 0, 0.5, 0.25], ["Na", "2a", 0, 0, 0], ["Mn", "2b", 0, 0, 0.5], ["F", "4e", 0, 0, 0.26], ["F", "8h", 0.2824, 0.2824, 0]], "relaxed_in": "r²SCAN+U (U = 1.7 eV on Mn)", "starting_structure": "a calculated one from the Materials Project"}, "ground_state": {"method": "r²SCAN+U", "program": "dft", "energy_above_hull_meV_per_atom": 0, "magnetic_order": "ferromagnetic", "kind_of_order_is_decided_in_this_method": false}, "notes_on_the_results": {"notes": ["Electrons, whose edge lies at the zone-boundary point k = (0.5, 0.5, 0.5): 4.25 mₑ in the ab plane and 660 along c, with a harmonic mean of 6.36. Their density-of-states mass, that of one band with both spins which would hold as many carriers as all their valleys do, is 6.18 mₑ. At the edge's own wavevector, the next band of its spin lies 6.37 eV higher. Among the states within 0.1 eV of the edge, that vertical distance falls to about 5.08 eV. The other spin's edge lies about 2.15 eV higher.", "The gap of these bands, 1.74 eV, is well under HSE06's, 3.56, but HSE06 can overstate the gaps of such compounds, so either may be the nearer.", "The remaining notes are on the crystal's structure and ground state.", "The crystal's relaxation began in space group Fm-3m with 10 atoms in the primitive cell, and didn't keep that symmetry.", "The magnetic order is undecided, since the lowest states are too close to rank with confidence.", "The gap depends on the order: in r²SCAN+U and on the same k-points, another state, with opposed spins and no net moment, has a gap that is 0.15 eV wider."], "on_the_method": {"known_error": "We have no test on magnets or on bands as narrow as its electrons' and holes', whose masses depend strongly on the functional and the U, and whose real carriers often hop as small polarons."}}, "run_times": {"this_property": ["r²SCAN+U single point with band energies (10 atoms, 6×6×6 k-mesh, bands at 40 k-points, spin-polarised): 24 s on 4 vCPUs (AMD EPYC).", "r²SCAN+U single point with band energies, 3 runs (10 atoms, 6×6×6 k-mesh, spin-polarised): from 19 s to 23 s (both of those: bands at 320 k-points) on 16 vCPUs (AMD EPYC), summing to 63 s.", "BoltzTraP2, band interpolation and Boltzmann transport (10 atoms, 2 bands, 183 irreducible k-points): 4 s on 4 vCPUs (AMD EPYC).", "Together these used 19 vCPU-minutes."]}}